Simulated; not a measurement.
{"formula": "KLiPdF5", "space_group": "C2/c", "property": "orbital make-up of the electronic states", "method": {"name": "r²SCAN, with Löwdin's projections of the states", "program": "our DFT code", "known_error": "In our tests on 61 crystals, our DFT code and VASP agreed within 0.05 eV on a centre and 1 point on a share nine times in ten, but another choice of orbitals often changes a share by 10 to 60% of itself, and typically moves a centre by 0.1 eV, or by 0.3 for an early metal's d and 0.7 for a metal's p."}, "notes": ["Our DFT code projects the states on free atoms' orbitals, made orthogonal by Löwdin's method, and our own script averages over energy, so counts and shares are approximate.", "A shell's centre is the mean energy of the middle 80% of its filled states, over all its element's atoms, and its marks are the means around their 10% and 90% points. Its count includes its share of the bonds, so a formally empty shell has one too.", "What a shell has below the lowest energy that is counted, as in the 2s bands of N, O and F, is left out, so its count can be short.", "Energies are from the valence-band top, and states are counted down to −12 eV, or −17 for K 3p. A shell may have gaps between its marks, so its centre is a mean and needn't be a level. Weight in a distant band can pull a mark far out, and the centre too.", "The shares of the highest filled and the lowest empty state are means over any states that are degenerate with them. Those within 0.3 eV can differ, since a flatter band nearby can outweigh that state.", "The rest of the states lies in shells that aren't named, such as most elements' outer s, or in no orbital, as between the atoms. Most metals' empty p shells aren't projected on, so their neighbours' counts and shares take in part of that weight.", "The remaining notes are on the crystal's structure and ground state.", "r²SCAN can choose the wrong magnetic order, or give one to a crystal that really has none."], "caution": "The crystal's structure or ground state is in some doubt; see the notes after the results.", "structure": {"cell": {"a": 7.264, "b": 9.061, "c": 8.096, "beta": 114.59}, "sites": [["K", "4e", 0, 0.0743, 0.25], ["Li", "4e", 0, 0.4551, 0.25], ["Pd", "4c", 0.25, 0.25, 0], ["F", "4e", 0, 0.7901, 0.25], ["F", "8f", 0.0679, 0.3181, 0.107], ["F", "8f", 0.2475, 0.4533, 0.91]], "relaxed_in": "r²SCAN", "starting_structure": "a calculated one from the Alexandria database"}, "values": {"filled_shells": {"K 3p": {"electrons_per_atom": 6.0, "centre_eV": -11.9, "lower_mark_eV": -12.0, "upper_mark_eV": -11.9}, "Pd 4d": {"electrons_per_atom": 7.9, "centre_eV": -3.36, "lower_mark_eV": -6.5, "upper_mark_eV": -1.1}, "F 2p": {"electrons_per_atom": 5.7, "centre_eV": -4.29, "lower_mark_eV": -6.1, "upper_mark_eV": -2.5}}, "shares_within_0.3_eV_of_the_valence_band_top_percent": {"Pd 4d": 57, "F 2p": 38, "the rest": 5}, "shares_within_0.3_eV_of_the_conduction_band_bottom_percent": {"Pd 4d": 56, "F 2p": 39, "the rest": 5}, "shares_of_the_highest_filled_state_percent": {"Pd 4d": 55, "F 2p": 41, "the rest": 4}, "shares_of_the_lowest_empty_state_percent": {"Pd 4d": 57, "F 2p": 37, "the rest": 6}}, "ground_state": {"method": "r²SCAN", "program": "our DFT code", "energy_above_hull_meV_per_atom": 35, "magnetic_order": "antiferromagnetic"}, "notes_on_the_results": {"notes": ["The highest energy at which K 3p holds most of the states is −11.86 eV, and the next band begins 4.90 eV above that.", "The remaining notes are on the crystal's structure and ground state.", "Without a U, the gap in r²SCAN of a compound with moments on an open d shell can be several times too narrow."]}, "run_times": {"this_property": ["Our DFT code, r²SCAN single point with density of states (16 atoms, 144 k-points, 968-point k-mesh for the density of states, spin-polarised): 57 s on 16 vCPUs (AMD EPYC)."]}}